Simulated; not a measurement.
{"formula": "La2NiRuO6", "space_group": "P2_1/c", "property": "band gap and magnetic moments under pressure", "method": {"name": "r²SCAN+U (U = 2.4 eV on Ni), from cells of slightly less and more volume with the shape and atoms relaxed, at 0 K", "program": "dft", "known_error": "In our tests of r²SCAN on nine mostly stiff crystals without moments, the gap's dE/d ln V was on average 1.0 eV from the measured one and its dE/dP 7 meV per GPa, though a soft crystal's error per GPa can be many times that, and those tests say nothing of a magnet's slopes."}, "notes": ["The remaining notes are on the crystal's structure and ground state.", "r²SCAN+U can choose the wrong magnetic order, or give one to a crystal that really has none."], "caution": "Some of these results are doubtful; see the notes after them.", "structure": {"cell": {"a": 5.594, "b": 5.587, "c": 9.653, "beta": 125.23}, "sites": [["La", "4e", 0.2595, 0.0514, 0.7511], ["Ni", "2a", 0, 0, 0], ["Ru", "2d", 0.5, 0, 0.5], ["O", "4e", 0.1688, 0.0083, 0.2534], ["O", "4e", 0.2498, 0.6993, 0.0412], ["O", "4e", 0.3441, 0.2113, 0.0482]], "relaxed_in": "r²SCAN+U (U = 2.4 eV on Ni)", "starting_structure": "a measured one from the Crystallography Open Database"}, "values": {"gap_slope_with_pressure_meV_per_GPa": -8.1, "gap_slope_with_log_volume_eV": 1.33, "least_direct_gap_slope_with_log_volume_eV": 0.04, "log_moment_slope_with_log_volume": 0.28, "hydrostatic_bulk_modulus_GPa": 164}, "ground_state": {"method": "r²SCAN+U", "program": "dft", "energy_above_hull_meV_per_atom": 0, "band_gap_eV": 0.26, "magnetic_order": "ferrimagnetic"}, "notes_on_the_results": {"notes": ["With 1% less and more volume (steps of 0.01 in ln V), and the shape and atoms relaxed, in the same magnetic order, the pressure changes by +1.69 and −1.59 GPa, which is a bulk modulus of 164 GPa. Each 1% of volume changes a by 0.16%, b by 0.56% and c by 0.19%, and the angles too.", "The r²SCAN+U gap changes by −12 meV when squeezed and by +14 meV when stretched, so dE/d ln V is 1.33 eV and dE/dP is −8.1 meV per GPa.", "The least direct gap changes by 0 meV when squeezed and by +1 meV when stretched, so its dE/d ln V is 0.04 eV and its dE/dP is −0.2 meV per GPa.", "The integral of the spin density's size, which is 0.37 μB per atom, changes by −0.28% when squeezed and by +0.29% when stretched, so d ln m/d ln V is 0.28.", "A slope of under 1 eV in the volume is within the method's error, so even its sign is unsure.", "The remaining notes are on the crystal's structure and ground state.", "Against the structure on which the magnetic orders were first compared, the lowest one's relaxation shifts atoms by up to 0.05 Å.", "The crystal has moments on Ru, which has no U, and in our tests on such compounds so narrow a gap in r²SCAN+U was typically a seventh of HSE06's.", "The ground state leaves out spin–orbit coupling, which is strong on Ru, and can change or remove the moments, and with them the order and any gap."]}, "run_times": {"this_property": ["r²SCAN+U relaxation in a fixed cell, 9 runs (20 atoms, 150 k-points, spin-polarised): from 30 s (1 step) to 72 s (6 steps) on 16 vCPUs (AMD EPYC), summing to 8.1 min.", "r²SCAN+U single point with band energies, 3 runs (20 atoms, 150 k-points, bands at 165 k-points, spin-polarised): 31 to 43 s each on 16 vCPUs (AMD EPYC), summing to 1.9 min.", "Together these used 2.7 vCPU-hours."]}}